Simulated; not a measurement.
{"material": "GaN with Sc on 8.33% of the cation sites, as a (0001) film at -2% biaxial strain", "series": ["GaN with 4 Sc on cation sites, in a cell of 48 formula units, as a film: the strain changes", "GaN with 4 X on cation sites, in a cell of 48 formula units, as a film at -2% strain: the element X changes", "GaN with n Sc on cation sites, in a cell of 48 formula units, as a film at -2% strain: the number n changes"], "method": "Plane-wave PAW DFT in our DFT code, with static nuclei, in a neutral periodic cell of 48 formula units, Ga44Sc4N48. Structures were searched with the learned potential PET-MAD, which also proposed the steps, and relaxed on r²SCAN+rVV10's forces at the k-point (¼, ¼, ¼). Values in r²SCAN, PBEsol and LDA are each relaxed again in that functional, on its own lattice, and HSE06's are single points on the r²SCAN+rVV10 structures. Energies, gaps and charges are taken on four k-points that include Γ, after a search for lower electronic states, which also tries spin in the main method, and in the others if the gap is narrow. A gap is between the last filled and the first empty level there, a defect's included. The smooth cutoff is centred at 570 eV, or 510 eV in HSE06. The film is a bulk cell with no surfaces, whose plane is held at this strain from the same composition's stress-free wurtzite phase (positive is tensile). Its height is free. The cations are in one fixed quasi-random arrangement. Coordinations are Hoppe's effective ones, with their weighted bond lengths. The dopants' and vacancies' sites aren't searched again in the reversed state, so it can differ in energy. Uniform reversal is a climbing elastic band on which the columns of atoms along c are held in step. The atoms are otherwise free. A barrier is its top over the starting state. That top wasn't tested for a second unstable direction, so a lower way may lie beside it. The polarisation is half the charge that a reversal moves along c, by Berry phases. Those phases, and the images' and the reversed state's energies, are at (¼, ¼, ¼). The steepest slope is the field along c at which the band's own path would run downhill throughout. Nothing is relaxed in a field, so it only estimates the intrinsic coercive field. Real films switch by nuclei and moving walls, at lower fields. The free path holds no atoms, and its barrier depends on the cell's size. It was searched with PET-MAD, on which its way between the saddles rests. The other methods have only the saddle that is highest in the main one.", "known_errors": ["The checks against measurements give mean differences, for r²SCAN+rVV10 unless another method is named. Our marks were set beforehand. A value's is in brackets, and changes between compositions or stresses have to be within 50% of their size, with 80% going the right way.", "The polarisation, against the remanent one of AlScN, AlBN, AlYN, AlGdN, GaScN and ZnMgO films: 7% off on 15 values (mark 10%); the changes are 37% off; 6 of 6 go the right way. This met our marks.", "The steepest slope of a uniform reversal's energy against its polarisation, in stress-free cells, against alloy films' coercive fields: 4.0 times as large on 9 values (mark 50%). This missed our marks. In clamped AlScN it's 6 times. Films switch by nuclei and moving walls.", "That slope's relative changes, against those of coercive fields: the changes are 39% off; 12 of 14 go the right way. This met our marks.", "Barriers have no measured values. Other dopants weren't checked, nor the effects of vacancies.", "VASP's r²SCAN+rVV10 differs by 1% on 6 barriers (of 228 meV per formula unit on average).", "In undoped crystals, on 24 barriers (of 409 meV per formula unit on average), the differences from the RPA are 3% for r²SCAN+rVV10, 4% for r²SCAN, 8% for PBEsol, 4% for LDA and 2% for HSE06.", "The free path is searched twice, the second time harder, and the lower sound one is kept. ", "Our DFT code warns that the Berry phases' mesh is coarse, but 2×2×4 k-points changed 7 polarisations by 0.2% at most.", "Another quasi-random arrangement of the dopants changed 12 uniform barriers by 4% on average, and 19 meV per formula unit at most."], "starting_state": {"r²SCAN+rVV10": {"a_A": 3.141, "c_A": 5.251, "c_over_a": 1.672, "mean_u": 0.3724, "least_and_most_buckling_of_a_column_A": [0.61, 0.7], "volume_per_cation_site_A3": 22.44, "by_element": {"Ga": {"coordination": 4.0, "bond_A": 1.93, "bader_charge_e": 1.67}, "Sc": {"coordination": 4.0, "bond_A": 2.043, "bader_charge_e": 1.89}, "N": {"coordination": 4.0, "bond_A": 1.936, "bader_charge_e": -1.69}}, "mean_stress_in_the_plane_GPa": -8.8}, "gap_eV": {"r²SCAN+rVV10": 2.65, "HSE06": 3.54}}, "uniform_reversal": {"by the layered hexagonal structure": {"motion": "Each buckled layer flattens, and buckles the other way.", "barrier_meV_per_formula_unit": {"r²SCAN+rVV10": 624.9, "r²SCAN": 603.8, "PBEsol": 591.1, "LDA": 623.2, "HSE06": 613.3}, "polarisation_uC_per_cm2": {"r²SCAN+rVV10": 139.0, "r²SCAN": 138.2, "PBEsol": 138.7, "LDA": 141.7}, "steepest_slope_as_a_field_there_and_back_MV_per_cm": {"r²SCAN+rVV10": [49.3, 48.8], "r²SCAN": [49.4, 49.4], "PBEsol": [47.4, 47.0], "LDA": [52.1, 52.3]}, "reversed_state's_energy_meV_per_formula_unit": {"r²SCAN+rVV10": -0.1, "r²SCAN": 0.0, "PBEsol": -0.1, "LDA": -0.1}, "r²SCAN+rVV10": {"anions'_mean_travel_against_the_cations_A": 1.34, "effective_charge_of_an_anion_over_that_travel_e": -2.91, "images": {"charge_switched_uC_per_cm2": [0.0, 1.0, 8.2, 26.4, 56.9, 92.0, 139.0, 185.4, 223.7, 253.5, 271.0, 277.2, 278.1], "energy_meV_per_formula_unit": [0.0, 5.8, 43.6, 155.1, 359.6, 537.4, 625.4, 538.3, 338.6, 138.7, 35.4, 4.7, -0.1], "largest_force_left_eV_per_A": 0.03}}, "top": {"r²SCAN+rVV10": {"a_A": 3.141, "c_A": 5.425, "c_over_a": 1.727, "mean_u": 0.4999, "least_and_most_buckling_of_a_column_A": [0.0, 0.0], "volume_per_cation_site_A3": 23.18, "by_element": {"Ga": {"coordination": 3.1, "bond_A": 1.826, "bader_charge_e": 1.67}, "Sc": {"coordination": 4.2, "bond_A": 2.05, "bader_charge_e": 1.91}, "N": {"coordination": 3.1, "bond_A": 1.836, "bader_charge_e": -1.69}}, "mean_stress_in_the_plane_GPa": -24.1}, "gap_eV": {"r²SCAN+rVV10": 2.52, "HSE06": 3.36}}}}, "lowest_free_path_found": {"search": "PET-MAD relaxed 10 paths, towards 1 reversed state. The one that was kept, by its r²SCAN+rVV10 top, began as the route by the layered hexagonal structure, taken by single columns. It has 21 high summits in PET-MAD, of which r²SCAN+rVV10 refined 1.", "barrier_meV_per_formula_unit": {"r²SCAN+rVV10": 119.9, "r²SCAN": 112.9, "PBEsol": 111.6, "LDA": 119.5, "HSE06": 110.2}, "r²SCAN+rVV10": {"barrier_eV_per_cell": 5.76, "barrier_over_the_lowest_uniform_one": 0.19, "columns_at_the_top": {"under a fifth of the way": 13, "on their way": 1, "over four fifths of the way": 10}}, "top": {"r²SCAN+rVV10": {"a_A": 3.141, "c_A": 5.365, "c_over_a": 1.708, "mean_u": 0.483, "least_and_most_buckling_of_a_column_A": [-0.75, 0.74], "volume_per_cation_site_A3": 22.92, "by_element": {"Ga": {"coordination": 3.9, "bond_A": 1.92, "bader_charge_e": 1.67}, "Sc": {"coordination": 3.9, "bond_A": 2.04, "bader_charge_e": 1.88}, "N": {"coordination": 3.9, "bond_A": 1.927, "bader_charge_e": -1.69}}, "mean_stress_in_the_plane_GPa": -10.5}, "gap_eV": {"r²SCAN+rVV10": 2.61, "HSE06": 3.48}}}, "changes": {"from": "GaN with Sc on 8.33% of the cation sites, as a (0001) film at 0% biaxial strain", "the barrier to uniform reversal by the layered hexagonal structure, in meV per formula unit": {"r²SCAN+rVV10": 110.5, "r²SCAN": 96.0, "PBEsol": 102.5, "LDA": 111.0, "HSE06": 98.3, "methods_agree_on_the_sign": "yes"}, "the barrier on the lowest free path found, in meV per formula unit": {"r²SCAN+rVV10": 10.1, "r²SCAN": 9.4, "PBEsol": 8.9, "LDA": 9.3, "HSE06": 9.3, "methods_agree_on_the_sign": "yes"}, "the polarisation that reverses by the layered hexagonal structure, in μC/cm²": {"r²SCAN+rVV10": 8.6, "r²SCAN": 8.4, "PBEsol": 8.6, "LDA": 8.9, "methods_agree_on_the_sign": "yes"}}, "r²SCAN+rVV10_structure_at_the_top_by_the_layered_hexagonal_structure": {"cell_A": [[9.424, 0.0, 0.0], [0.0, 10.882, 0.0], [0.0, 0.0, 10.85]], "fractional_positions": {"Ga": "0.0023 0.9984 0.9583; 0.1702 0.2501 0.9635; 0.0085 0.1671 0.2060; 0.1652 0.4180 0.2469; 0.9891 0.9986 0.4701; 0.1572 0.2460 0.4853; 0.9958 0.1707 0.7304; 0.1622 0.4188 0.6899; 0.0040 0.4981 0.9551; 0.1699 0.7489 0.9464; 0.0097 0.6645 0.1948; 0.1666 0.9165 0.2312; 0.9896 0.4998 0.4695; 0.1570 0.7494 0.4913; 0.9923 0.6678 0.7267; 0.1614 0.9196 0.7135; 0.3295 0.0014 0.9752; 0.4928 0.2487 0.9453; 0.3334 0.1686 0.2688; 0.4952 0.4085 0.2239; 0.5127 0.2488 0.5045; 0.3294 0.1617 0.6947; 0.3319 0.4997 0.9658; 0.4934 0.7506 0.9854; 0.3300 0.6695 0.2419; 0.4958 0.9242 0.2185; 0.5126 0.7530 0.4595; 0.3342 0.6725 0.7045; 0.4986 0.9162 0.7409; 0.6643 0.9979 0.9740; 0.8348 0.2495 0.9801; 0.6611 0.1686 0.1919; 0.8375 0.4137 0.1862; 0.6755 0.9986 0.4640; 0.8320 0.2471 0.4427; 0.6713 0.1618 0.7419; 0.8334 0.4177 0.7293; 0.6630 0.5003 0.9721; 0.8329 0.7496 0.9866; 0.8388 0.9228 0.1931; 0.6738 0.4976 0.4600; 0.8396 0.7487 0.4174; 0.6709 0.6763 0.7164; 0.8326 0.9177 0.7176", "Sc": "0.3393 0.9903 0.4841; 0.5041 0.4229 0.7231; 0.3386 0.5028 0.4759; 0.6630 0.6613 0.2065", "N": "0.0120 0.0030 0.1857; 0.1664 0.2515 0.2465; 0.9912 0.1624 0.4825; 0.1530 0.4141 0.4801; 0.9948 0.0025 0.7426; 0.1651 0.2499 0.7021; 0.0017 0.1688 0.9537; 0.1702 0.4146 0.9568; 0.0070 0.4984 0.1942; 0.1672 0.7528 0.2169; 0.9950 0.6636 0.4714; 0.1476 0.9149 0.5024; 0.9998 0.4998 0.7304; 0.1637 0.7495 0.7207; 0.9972 0.6682 0.9500; 0.1707 0.9159 0.9422; 0.3316 0.9985 0.2670; 0.4956 0.2452 0.2250; 0.3372 0.1771 0.4770; 0.5206 0.4157 0.5130; 0.3342 0.9951 0.6922; 0.4990 0.2371 0.7244; 0.3324 0.1657 0.9863; 0.4957 0.4175 0.9334; 0.3373 0.4996 0.2605; 0.4872 0.7600 0.2035; 0.3348 0.6872 0.4597; 0.5261 0.9090 0.5093; 0.3245 0.5087 0.6816; 0.5000 0.7468 0.7412; 0.3285 0.6628 0.9868; 0.4933 0.9169 0.9500; 0.6619 0.0000 0.1845; 0.8364 0.2439 0.2052; 0.6682 0.1625 0.4610; 0.8335 0.4133 0.4326; 0.6702 0.9964 0.7534; 0.8285 0.2535 0.7175; 0.6633 0.1700 0.9726; 0.8353 0.4174 0.9828; 0.6586 0.4811 0.1806; 0.8469 0.7526 0.2163; 0.6686 0.6605 0.4245; 0.8337 0.9175 0.4180; 0.6824 0.5154 0.7512; 0.8344 0.7562 0.6875; 0.6645 0.6692 0.9982; 0.8353 0.9165 0.9926"}}, "run_times": ["one route's r²SCAN+rVV10 relaxations and elastic bands in our DFT code, with starts and steps from PET-MAD (96 atoms): 2,199 s on 8 vCPUs (Intel Xeon).", "a search for paths with PET-MAD, and its r²SCAN+rVV10 saddles in our DFT code, 2 runs (96 atoms): 2,467 to 2,943 s each on 16 vCPUs (AMD EPYC, Intel Xeon).", "r²SCAN+rVV10 single points in our DFT code, with a search for lower electronic states and Bader charges (96 atoms): 1,577 s on 8 vCPUs (Intel Xeon).", "the phases, bands and saddle relaxed again in r²SCAN, in our DFT code, with steps from PET-MAD (96 atoms): 2,235 s on 8 vCPUs (Intel Xeon).", "r²SCAN single points in our DFT code, with a search for lower electronic states (96 atoms): 254 s on 8 vCPUs (AMD EPYC).", "the phases, bands and saddle relaxed again in PBEsol, in our DFT code, with steps from PET-MAD (96 atoms): 2,727 s on 8 vCPUs (Intel Xeon).", "PBEsol single points in our DFT code, with a search for lower electronic states (96 atoms): 135 s on 8 vCPUs (Intel Xeon).", "the phases, bands and saddle relaxed again in LDA, in our DFT code, with steps from PET-MAD (96 atoms): 1,846 s on 8 vCPUs (Intel Xeon).", "LDA single points in our DFT code, with a search for lower electronic states (96 atoms): 94 s on 8 vCPUs (AMD EPYC 9755).", "HSE06 single points in our DFT code, with a search for lower electronic states (96 atoms): 1,501 s on 16 vCPUs (Intel Xeon).", "r²SCAN+rVV10 single points in our DFT code, with a search for lower electronic states and Berry phases (96 atoms): 312 s on 16 vCPUs (AMD EPYC).", "r²SCAN single points in our DFT code, with a search for lower electronic states and Berry phases (96 atoms): 1,013 s on 8 vCPUs (Intel Xeon).", "PBEsol single points in our DFT code, with a search for lower electronic states and Berry phases (96 atoms): 255 s on 8 vCPUs (Intel Xeon).", "LDA single points in our DFT code, with a search for lower electronic states and Berry phases (96 atoms): 238 s on 8 vCPUs (Intel Xeon)."]}